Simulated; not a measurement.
{"formula": "Ca2Rh5B4", "space_group": "Fmmm", "property": "surface energy and work function", "of": {"face": "(1 1 1)", "terminations": ["Rh, with Ca at 0.63 Å beneath it as cut", "Ca, with B at 0.29 Å beneath it as cut"]}, "method": {"name": "r²SCAN on a slab", "program": "dft", "known_error": "In our r²SCAN tests, work functions were 0.2 eV too low on average and up to 0.7 (37 faces of 16 crystals), and five elements' mean surface energies within 21% of measurement; compounds' are untested."}, "notes": ["The surface stress is rough: in our test on one face of a metal, it went from 0.8 to 1.9 N/m with the mesh and the thickness.", "The slab's two sides differ, so its energy and stress are their means, and any pair of numbers is in the order of the terminations.", "The slab is bare and stoichiometric. A learned potential (PET-OMat) chose its cut and starting positions, from which r²SCAN relaxed it, with its middle held. A reconstruction may have been missed, and no other thickness was tried."], "structure": {"cell": {"a": 5.471, "b": 9.772, "c": 11.2}, "sites": [["Ca", "8i", 0, 0, 0.3574], ["Rh", "4a", 0, 0, 0], ["Rh", "8e", 0.25, 0.25, 0], ["Rh", "8f", 0.25, 0.25, 0.25], ["B", "16m", 0, 0.1612, 0.1303]], "relaxed_in": "r²SCAN", "starting_structure": "a measured one from the Crystallography Open Database", "slab": {"atoms": 33, "thickness_A": 13.2, "surface_cell": {"a": 5.6, "b": 6.23, "gamma": 77.6}}}, "values": {"mean_surface_energy_J_per_m2": 1.95, "work_function_eV": [3.63, 3.05], "mean_tensile_surface_stress_averaged_over_directions_N_per_m": 1.3, "outer_atoms_move_out_from_slab_middle_A": [{"Rh": -0.07}, {"Ca": -0.1}]}, "ground_state": {"method": "r²SCAN", "program": "dft", "energy_above_hull_meV_per_atom": 4, "magnetic_order": "none"}, "notes_on_the_results": {"notes": ["The cut breaks 23.5 Ca–Rh (3.05 to 3.22 Å), 11.7 Ca–B (3.16 Å), 11.7 Rh–B (2.10 to 2.18 Å), 11.7 Rh–Rh (2.74 to 2.80 Å) and 5.9 Ca–Ca (3.19 to 3.64 Å) bonds per nm², besides 5.9 Ca–B (3.31 Å) contacts, for the two new faces together.", "Another cut of this face gives 1.93 J/m²."]}, "run_times": {"this_property": ["The learned potential PET-OMat, first guess at the structure, which DFT may not use (11 atoms): 7 s on 4 vCPUs (AMD EPYC).", "The learned potential PET-OMat, screening and relaxations of candidate slabs, 3 runs (at most 112 atoms): from 67 s (1 face) to 5.4 min (13 faces) on 16 vCPUs (AMD EPYC), summing to 8.0 min.", "r²SCAN relaxation in a fixed cell, 6 runs (cell with vacuum): from 19 s (22 atoms, 49 k-points, 4 steps) to 2.3 min (66 atoms, 24 k-points, 5 steps) on 16 vCPUs (AMD EPYC), summing to 7.0 min.", "r²SCAN single point, 12 runs: from 20 s (11 atoms, 1,200 k-points) to 2.8 min (66 atoms, 45 k-points, cell with vacuum) on 16 vCPUs (AMD EPYC), summing to 12 min.", "Together these used 7.3 vCPU-hours.", "These runs were for 6 cuts of its faces together."]}}